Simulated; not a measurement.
{"formula": "Ca3Ga3Al", "space_group": "C2/m", "property": "relaxed structure and formation energy", "method": {"name": "r²SCAN", "program": "dft", "known_error": "On alloys and other crystals with few anions or none in our tests, it missed measured formation enthalpies by 0.05 eV per atom and volumes by 1.5% on average. Its competing phases and elements may have used any of our builds. Put on one zero, their energies agreed within 0.13 meV per atom in nine of ten, but about one magnetic run in fifty ended in another state."}, "notes": ["A learned potential took the relaxation's first steps, and DFT finished it. No distortion of lower symmetry was looked for, except any that an order of spins or orbitals brings, so the crystal may be unstable against one.", "The hull is built from a list of measured and predicted phases of these elements, in the same method. Most of those were relaxed by a learned potential and then loosely by DFT, which in a few left the potential's cell as it was.", "The states at the Fermi level are averaged over about 0.1 eV.", "A label such as Ca1 counts that element's sites, in the structure's order.", "The formation energy is relative to fcc Ca, α-Ga and fcc Al.", "Our list of phases has no other structure of this formula, so none was compared."], "structure": {"cell": {"a": 11.102, "b": 4.445, "c": 14.686, "beta": 110.79}, "sites": [["Ca", "4i", 0.0261, 0, 0.3797], ["Ca", "4i", 0.1065, 0, 0.9228], ["Ca", "4i", 0.2437, 0, 0.2262], ["Ga", "4i", 0.372, 0, 0.4593], ["Ga", "4i", 0.3981, 0, 0.9241], ["Ga", "4i", 0.4574, 0, 0.7683], ["Al", "4i", 0.2599, 0, 0.599]], "relaxed_in": "r²SCAN", "before_relaxation": {"source": "a calculated one from the Alexandria database", "space_group": "C2/m", "cell": {"a": 11.128, "b": 4.483, "c": 14.756, "beta": 110.53}, "sites": [["Ca", "4i", 0.0267, 0, 0.38], ["Ca", "4i", 0.1067, 0, 0.9224], ["Ca", "4i", 0.2438, 0, 0.2266], ["Ga", "4i", 0.3705, 0, 0.4593], ["Ga", "4i", 0.3964, 0, 0.9241], ["Ga", "4i", 0.4594, 0, 0.7681], ["Al", "4i", 0.2601, 0, 0.6001]]}}, "values": {"formation_energy_eV_per_atom": -0.516, "energy_above_hull_meV_per_atom": 4, "cohesive_energy_eV_per_atom": 3.14, "band_gap_eV": 0.0, "states_at_fermi_level_per_eV_per_atom": 0.5, "unenhanced_sommerfeld_coefficient_mJ_per_K2_per_mol_of_atoms": 1.18, "density_g_per_cm3": 3.49, "volume_Å3_per_atom": 24.2, "magnetic_order": "none", "dimensions_of_bonding": 3, "is_polar": false, "nearest_neighbours_Å": {"Ga–Ga": 2.55, "Ga–Al": 2.63, "Ca–Ga": 3.13}, "neighbours": {"Ca1": "7 Ga at 3.15 to 3.60 Å, 4 Al (2 at 3.19, 1 at 3.30 and 1 at 3.34 Å) and 4 Ca (1 at 3.78, 1 at 3.84 and 2 at 3.85 Å)", "Ca2": "7 Ga at 3.17 to 3.23 Å and 6 Ca at 3.72 to 3.89 Å", "Ca3": "6 Ga at 3.13 to 3.29 Å, 2 Al at 3.41 Å and 6 Ca at 3.72 to 3.88 Å", "Ga1": "3 Al (2 at 2.63 and 1 at 2.75 Å), 1 Ga at 2.66 Å and 5 Ca (2 at 3.15, 1 at 3.21 and 2 at 3.26 Å)", "Ga2": "2 Ga at 2.55 and 2.60 Å (110° apart) and 7 Ca at 3.13 to 3.23 Å", "Ga3": "1 Ga at 2.60 Å, 1 Al at 2.67 Å (Ga–Ga–Al 116°) and 7 Ca at 3.16 to 3.29 Å", "Al": "4 Ga (2 at 2.63, 1 at 2.67 and 1 at 2.75 Å) and 6 Ca at 3.19 to 3.41 Å"}, "shortest_distances_of_other_pairs_Å": {"Al–Al": 3.6}, "lowest_mixture_of_other_formulas": [{"formula": "Ca3Ga3Al2", "space_group": "Cmcm", "share_of_atoms": 0.571, "formation_energy_eV_per_atom": -0.508, "structure_is_from": "Alexandria"}, {"formula": "CaGa", "space_group": "Cmcm", "share_of_atoms": 0.429, "formation_energy_eV_per_atom": -0.534, "structure_is_from": "the Materials Project"}], "energy_above_that_mixture_meV_per_atom": 4}, "notes_on_the_results": {"notes": ["The relaxed crystal is itself among the listed phases, one from Alexandria.", "No lower state came from starting with parallel or opposed spins."]}, "run_times": {"relaxation_and_ground_state": ["The learned potential PET-MAD, first guess at the structure, which DFT may not use (14 atoms): 11 s on 4 vCPUs (AMD EPYC).", "r²SCAN single point (14 atoms, 36 k-points, spin-polarised): 26 s on 4 vCPUs (AMD EPYC).", "r²SCAN single point, 10 runs: from 7 s (14 atoms, 120 k-points, light settings) to 24 s (14 atoms, 120 k-points, spin-polarised, light settings) on 16 vCPUs (AMD EPYC), summing to 2.5 min.", "r²SCAN relaxation (14 atoms, 144 k-points, 5 steps): 18 s on 16 vCPUs (AMD EPYC).", "r²SCAN single point with band energies (14 atoms, 144 k-points, bands at 232 k-points): 24 s on 16 vCPUs (AMD EPYC).", "Together these used 54 vCPU-minutes."]}}